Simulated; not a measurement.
{"formula": "Mg2PtAl6", "space_group": "P-3m1", "property": "orbital make-up of the electronic states", "method": {"name": "r²SCAN, with Löwdin's projections of the states", "program": "our DFT code", "known_error": "In our tests on 61 crystals, our DFT code and VASP agreed within 0.05 eV on a centre and 1 point on a share nine times in ten, but another choice of orbitals often changes a share by 10 to 60% of itself, and typically moves a centre by 0.1 eV, or by 0.3 for an early metal's d and 0.7 for a metal's p."}, "notes": ["Our DFT code projects the states on free atoms' orbitals, made orthogonal by Löwdin's method, and our own script averages over energy, so counts and shares are approximate.", "A shell's centre is the mean energy of the middle 80% of its filled states, over all its element's atoms, and its marks are the means around their 10% and 90% points. Its count includes its share of the bonds, so a formally empty shell has one too.", "Energies are from the Fermi level, and states are counted down to −12 eV, or −17 for Al 3p. A shell may have gaps between its marks, so its centre is a mean and needn't be a level. Weight in a distant band can pull a mark far out, and the centre too.", "Densities of states are of both spins, and are converged to about 5%, except beside narrow peaks and in dips. Those at the Fermi level are averaged over about 0.1 eV, so beside a steep edge they take in its tail.", "The rest of the states lies in shells that aren't named, such as most elements' outer s, or in no orbital, as between the atoms. Most metals' empty p shells aren't projected on, so their neighbours' counts and shares take in part of that weight.", "These states are calculated without spin–orbit coupling, which would split Pt 5d."], "structure": {"cell": {"a": 5.431, "c": 6.249}, "sites": [["Mg", "2d", "1/3", "2/3", 0.0894], ["Pt", "1a", 0, 0, 0], ["Al", "6i", 0.1685, 0.8315, 0.6738]], "relaxed_in": "r²SCAN", "starting_structure": "a calculated one from the Alexandria database"}, "values": {"filled_shells": {"Pt 5d": {"electrons_per_atom": 9.1, "centre_eV": -4.5, "lower_mark_eV": -5.9, "upper_mark_eV": -2.7}, "Al 3p": {"electrons_per_atom": 2.4, "centre_eV": -3.95, "lower_mark_eV": -8.1, "upper_mark_eV": -0.9}}, "states_at_the_fermi_level_per_eV_per_atom": 0.32, "mean_states_per_eV_per_atom_in_ranges_from_the_fermi_level": {"−1.5 to 0 eV": 0.31, "−0.3 to 0 eV": 0.31, "0 to 0.3 eV": 0.37, "0 to 1.5 eV": 0.37}, "shares_at_the_fermi_level_percent": {"Al 3p": 54, "Pt 5d": 6, "the rest": 39}, "states_at_the_fermi_level_per_eV_per_atom_of_its_element": {"Pt 5d": 0.18, "Al 3p": 0.26}}, "ground_state": {"method": "r²SCAN", "program": "our DFT code", "energy_above_hull_meV_per_atom": 99, "magnetic_order": "none"}, "notes_on_the_results": {"notes": ["Within 1.5 eV of the Fermi level the density of states, per eV and atom and averaged over about 0.1 eV, is highest (0.42) at +0.35 eV. Within 1.5 eV of the Fermi level it is lowest (0.28) at −1.00 eV."]}, "run_times": {"this_property": ["Our DFT code, r²SCAN single point with density of states (9 atoms, 384 k-points, 2,156-point k-mesh for the density of states): 7 s on 16 vCPUs (AMD EPYC)."]}}